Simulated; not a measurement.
{"formula": "Ba4Mo3O10", "space_group": "C2/m", "property": "a calculation that gave no result", "of": {"calculation": "the phonons' Boltzmann equation", "settings": {"functional": "r2SCAN+U", "temperature": 300, "grain": 100}}, "method": {"name": "the phonons' Boltzmann equation, for the crystal as relaxed in r²SCAN+U (U = 2.7 eV on Mo)", "program": "dft"}, "notes": ["The remaining notes are on the crystal's structure and ground state.", "The crystal's structure is within 0.1 Å of space group Immm.", "r²SCAN+U can choose the wrong magnetic order, or give one to a crystal that really has none.", "With a U, an order of the d orbitals can distort a crystal far more than it really does."], "caution": "The crystal's structure or ground state is in some doubt; see the notes after the results.", "structure": {"cell": {"a": 5.727, "b": 29.901, "c": 4.004, "beta": 133.89}, "sites": [["Ba", "4g", 0, 0.2967, 0], ["Ba", "4g", 0, 0.431, 0], ["Mo", "2a", 0, 0, 0], ["Mo", "4g", 0, 0.1384, 0], ["O", "2c", 0, 0, 0.5], ["O", "2d", 0, 0.5, 0.5], ["O", "4g", 0, 0.0669, 0], ["O", "4g", 0, 0.2073, 0], ["O", "4h", 0, 0.1373, 0.5], ["O", "4h", 0, 0.3623, 0.5]], "relaxed_in": "r²SCAN+U (U = 2.7 eV on Mo)", "starting_structure": "a calculated one from the Alexandria database"}, "ground_state": {"method": "r²SCAN+U", "program": "dft", "energy_above_hull_meV_per_atom": 23, "magnetic_order": "antiferromagnetic"}, "notes_on_the_results": {"notes": ["The conductivity isn't settled, since the calculation of too many of the first displaced supercells failed.", "The remaining notes are on the crystal's structure and ground state.", "The crystal's relaxation began in space group I4/mmm with 17 atoms in the primitive cell, and didn't keep that symmetry.", "Another structure of this formula, one from Alexandria in space group Cmmm, lies 11 meV per atom below the crystal.", "The crystal comes out as a metal with its U, which suits insulators: a U favours moments, and an order of charges or orbitals that would open a gap can be missed."]}, "run_times": {"this_calculation": ["Drawing of randomly displaced supercells: 2 s on 4 vCPUs (AMD EPYC).", "r²SCAN+U single point, with its SCF unconverged, 2 runs (170 atoms, 12 k-points, spin-polarised): 91 min to 2.5 h each on 32 vCPUs (AMD EPYC).", "r²SCAN+U single point, out of memory (170 atoms, 12 k-points, spin-polarised): 16 s on 32 vCPUs (AMD EPYC).", "r²SCAN+U single point, 3 runs (spin-polarised): from 6.8 min (102 atoms, 18 k-points) to 19 min (170 atoms, 12 k-points) on 16 vCPUs (AMD EPYC), summing to 35 min.", "Together these used 139 vCPU-hours."]}}